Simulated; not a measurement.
{"series": "Exchange of NHtBu in SiH2(NHtBu)2 with a co-reactant, in the gas", "what_changes": "the co-reactant", "about": "These values are gathered from the members' own records, and the series may have further members that aren't given here. A pair of members is compared in the methods that have both. The methods disagree on it if two put it in opposite orders, each by more than any stated margin, and it's otherwise too close to tell if one is within that margin. Signs are counted likewise. A percentage is null where the mean size is within the margin. Agreement between methods doesn't show that they're right.", "quantities": [{"quantity": "the reaction's enthalpy at 298 K, in kJ/mol", "methods_and_checks": ["Single points, in Gaussian bases, on PBE0-D3(BJ) structures, with shared vibrational and spin–orbit terms. CCSD(T) is in a triple-zeta basis, with MP2's correction to quadruple zeta. A member may never have been made. The check that follows covers only the members that are marked as within it. On 30 measured exchange enthalpies (nearly all the mean, per ligand, of replacing all of a centre's halides, methyls or hydrides with HF or water), ωB97M-V is off by a mean of 5 kJ/mol (11%), and passes the marks that were set beforehand."], "members": [{"member": "HF, which leaves F on the centre and gives H–NHtBu", "ωB97M-V": -86.6, "PBE0-D3(BJ)": -81.8, "r²SCAN-D4": -91.6, "ωB97M(2)": -87.4, "CCSD(T)": -87.1}, {"member": "NH3, which leaves NH2 on the centre and gives H–NHtBu", "ωB97M-V": 3.5, "PBE0-D3(BJ)": 3.1, "r²SCAN-D4": 1.7, "ωB97M(2)": 2.6, "CCSD(T)": 3.0}, {"member": "H2O, which leaves OH on the centre and gives H–NHtBu", "ωB97M-V": -39.9, "PBE0-D3(BJ)": -37.5, "r²SCAN-D4": -43.9, "ωB97M(2)": -41.4, "CCSD(T)": -41.1}], "agreement": {"margin": 4.0, "all methods": {"on_each_member's_sign": {"agree": 2, "disagree": 0, "too_close_to_tell": 1}, "on_each_pair's_order": {"agree": 3, "disagree": 0}}, "PBE0-D3(BJ) against ωB97M-V": {"on_each_member's_sign": {"agree": 2, "disagree": 0, "too_close_to_tell": 1}, "on_each_pair's_order": {"agree": 3, "disagree": 0}, "mean_difference": 2.27, "mean_absolute_difference_as_percent_of_the_mean_size": 5.8, "mean_absolute_difference_in_changes_between_members_as_percent_of_their_mean_size": 5.8}, "r²SCAN-D4 against ωB97M-V": {"on_each_member's_sign": {"agree": 2, "disagree": 0, "too_close_to_tell": 1}, "on_each_pair's_order": {"agree": 3, "disagree": 0}, "mean_difference": -3.6, "mean_absolute_difference_as_percent_of_the_mean_size": 8.3, "mean_absolute_difference_in_changes_between_members_as_percent_of_their_mean_size": 3.6}, "ωB97M(2) against ωB97M-V": {"on_each_member's_sign": {"agree": 2, "disagree": 0, "too_close_to_tell": 1}, "on_each_pair's_order": {"agree": 3, "disagree": 0}, "mean_difference": -1.07, "mean_absolute_difference_as_percent_of_the_mean_size": 2.5, "mean_absolute_difference_in_changes_between_members_as_percent_of_their_mean_size": 0.8}, "CCSD(T) against ωB97M-V": {"on_each_member's_sign": {"agree": 2, "disagree": 0, "too_close_to_tell": 1}, "on_each_pair's_order": {"agree": 3, "disagree": 0}, "mean_difference": -0.733, "mean_absolute_difference_as_percent_of_the_mean_size": 1.7, "mean_absolute_difference_in_changes_between_members_as_percent_of_their_mean_size": 0.8}}}, {"quantity": "the saddle point's enthalpy over the separate reactants at 298 K, in kJ/mol", "methods_and_checks": ["Single points, in Gaussian bases, on PBE0-D3(BJ) structures, with shared vibrational and spin–orbit terms. CCSD(T) is in a triple-zeta basis, with MP2's correction to quadruple zeta. A member may never have been made. The check that follows covers only the members that are marked as within it. A check on 9 measured activation energies (of β-hydride elimination from alkyls of B, Al and Ga, and of the decay of SiH4, Si2H6 and GeH4) missed its marks, as only 5 gave a saddle in PBE0. With ωB97M-V added for such saddles, 9 of the same cases give one, and ωB97M-V is off by a mean of 10 kJ/mol (6.3%), and most on Si2H6, whose saddle lies under its products. Its changes between like molecules are 83% off, and too few are clear for a verdict. Any complex of the two reactants isn't calculated here. Where a Lewis acid meets a base such as NH3 or H2O, the barrier from their complex can be higher by 100 kJ/mol or more."], "members": [{"member": "HF, which leaves F on the centre and gives H–NHtBu", "ωB97M-V": 2.9, "PBE0-D3(BJ)": -1.8, "r²SCAN-D4": -8.2, "ωB97M(2)": 5.4, "CCSD(T)": 11.2}, {"member": "NH3, which leaves NH2 on the centre and gives H–NHtBu", "ωB97M-V": 113.1, "PBE0-D3(BJ)": 97.9, "r²SCAN-D4": 98.3, "ωB97M(2)": 114.4, "CCSD(T)": 113.8}, {"member": "H2O, which leaves OH on the centre and gives H–NHtBu", "ωB97M-V": 72.6, "PBE0-D3(BJ)": 63.4, "r²SCAN-D4": 59.4, "ωB97M(2)": 74.3, "CCSD(T)": 75.7}], "agreement": {"margin": 4.0, "all methods": {"on_each_member's_sign": {"agree": 2, "disagree": 1}, "on_each_pair's_order": {"agree": 3, "disagree": 0}}, "PBE0-D3(BJ) against ωB97M-V": {"on_each_member's_sign": {"agree": 2, "disagree": 0, "too_close_to_tell": 1}, "on_each_pair's_order": {"agree": 3, "disagree": 0}, "mean_difference": -9.7, "mean_absolute_difference_as_percent_of_the_mean_size": 15.4, "mean_absolute_difference_in_changes_between_members_as_percent_of_their_mean_size": 9.5}, "r²SCAN-D4 against ωB97M-V": {"on_each_member's_sign": {"agree": 2, "disagree": 0, "too_close_to_tell": 1}, "on_each_pair's_order": {"agree": 3, "disagree": 0}, "mean_difference": -13.0, "mean_absolute_difference_as_percent_of_the_mean_size": 20.7, "mean_absolute_difference_in_changes_between_members_as_percent_of_their_mean_size": 3.4}, "ωB97M(2) against ωB97M-V": {"on_each_member's_sign": {"agree": 2, "disagree": 0, "too_close_to_tell": 1}, "on_each_pair's_order": {"agree": 3, "disagree": 0}, "mean_difference": 1.83, "mean_absolute_difference_as_percent_of_the_mean_size": 2.9, "mean_absolute_difference_in_changes_between_members_as_percent_of_their_mean_size": 1.1}, "CCSD(T) against ωB97M-V": {"on_each_member's_sign": {"agree": 2, "disagree": 0, "too_close_to_tell": 1}, "on_each_pair's_order": {"agree": 3, "disagree": 0}, "mean_difference": 4.03, "mean_absolute_difference_as_percent_of_the_mean_size": 6.4, "mean_absolute_difference_in_changes_between_members_as_percent_of_their_mean_size": 6.9}}}]}